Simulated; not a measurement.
{"formula": "Hg2TeO3", "space_group": "Pma2", "property": "Bader charges", "method": {"name": "r²SCAN+rVV10, with Bader's analysis of the density", "program": "our DFT code", "known_error": "In our tests on over 100 crystals, our DFT code's and VASP's mean charges of an element differed by 0.01 e in the median, and by about 0.3 e at most, in perchlorates, where our DFT code's match a calculation with all the electrons."}, "notes": ["A Bader charge is not an oxidation state: in a salt it's usually smaller, and in an alloy it also counts how the atoms share the space.", "Our own script averages the atoms' charges, and gives any maximum of the density on a bond between two like atoms of a non-metal or metalloid to those atoms.", "The values leave out spin–orbit coupling.", "The remaining notes are on the crystal's structure and ground state.", "The gap in r²SCAN+rVV10 is typically 20 to 30% too narrow, by our tests."], "structure": {"cell": {"a": 11.258, "b": 5.841, "c": 3.546}, "sites": [["Hg", "4d", 0.0605, 0.1849, 0], ["Te", "2c", 0.25, 0.5612, 0.4166], ["O", "2c", 0.25, 0.2491, 0.5208], ["O", "4d", 0.1244, 0.5339, 0.053]], "relaxed_in": "r²SCAN+rVV10", "starting_structure": "a calculated one from the Materials Project"}, "values": {"mean_charges_e": {"Hg": 0.6, "Te": 2.31, "O": -1.17}, "mean_basin_volumes_Å3": {"Hg": 26.2, "Te": 20.8, "O": 14.5}}, "ground_state": {"method": "r²SCAN+rVV10", "program": "our DFT code", "energy_above_hull_meV_per_atom": 46, "magnetic_order": "none"}, "notes_on_the_results": {"notes": ["The remaining notes are on the crystal's structure and ground state.", "The crystal lies 46 meV per atom above another structure of this formula, one built by analogy with a form of Hg₂SeO₃, in space group Ibam."]}, "run_times": {"this_property": ["Our DFT code, r²SCAN+rVV10 single point with Bader charges (12 atoms, 160 k-points): 37 s on 4 vCPUs (AMD EPYC)."]}}